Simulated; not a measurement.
{"formula": "CaMgSn", "space_group": "Pnma", "property": "Seebeck coefficient against doping and temperature", "of": {"carriers": "holes"}, "method": {"name": "Boltzmann equation at a constant relaxation time, on HSE06's bands with spin–orbit coupling, as our own script fitted them to its levels and r²SCAN's", "program": "The DFT code and BoltzTraP2 26.3.1", "known_error": "In our tests on five undoped semimetals at 300 K, it had the wrong sign in two, and missed the measured coefficients by 8 to 79 μV/K, while it gave another, Fe₂VAl, a false gap of about 1 eV. In later tests with the DFT code on ScAs and WSi₂, whose bands overlap by over 1 eV, it had the right signs, and missed their small coefficients by up to 7 μV/K. Our only test on a doped crystal whose bands overlap by over 0.1 eV in r²SCAN was Cu₃SbSe₄, which is really a semiconductor, and there it missed measured coefficients by up to 370 μV/K. Our checks add no k-points between the lines that a note describes, so a value can occasionally be off by several times what they show, above all where many bands cross near an edge, as in a supercell."}, "notes": ["Each mass is that of one parabolic band with as many holes and the same conductivity or Seebeck coefficient. Those are of the holes alone, and count the undoped crystal's own among them.", "The values without an axis are for grains of all orientations side by side.", "While one sign of carrier conducts, the coefficient depends on how the relaxation time changes with energy, and not on its length. The second set of values has scattering in proportion to the density of states, which in doped crystals missed measurements by more, nearly always falling short, and sometimes had the wrong sign. Among undoped semimetals it had the measured sign in CoSi, NbP, NbAs, TaAs and ScAs, but on r²SCAN's bands not in Fe₂VAl.", "Doping only moves the Fermi level in the static crystal's bands, which is crude at 10²¹ per cm³. Phonon drag and polarons are left out, and whether the crystal can be so doped or so heated isn't calculated."], "caution": "Some of these results are doubtful; see the notes after them.", "values": {"net_doping_per_cm3": [1e+18, 1e+19, 1e+20, 1e+21], "seebeck_coefficient_microvolt_per_K": {"300 K": [-33, -26, 39, 22], "600 K": [-41, -34, 39, 45], "900 K": [-44, -38, 19, 68]}, "seebeck_coefficient_with_scattering_by_density_of_states_microvolt_per_K": {"300 K": [52, 54, 10, -1], "600 K": [40, 40, 29, 0], "900 K": [32, 32, 31, 3]}, "seebeck_coefficient_by_axis_microvolt_per_K": {"a": {"300 K": [37, 37, 31, 18], "600 K": [42, 44, 55, 36], "900 K": [36, 39, 60, 52]}, "b": {"300 K": [-79, -71, 54, 25], "600 K": [-99, -90, 32, 54], "900 K": [-100, -93, -12, 82]}, "c": {"300 K": [-81, -74, 44, 22], "600 K": [-79, -71, 23, 46], "900 K": [-65, -60, 0, 68]}}, "conductivity_over_relaxation_time_1e18_per_ohm_m_s": {"300 K": [6.4, 6.3, 7.8, 45], "600 K": [9.0, 8.9, 9.6, 44], "900 K": [13, 13, 13, 44]}, "conductivity_over_relaxation_time_by_axis_1e18_per_ohm_m_s": {"a": {"300 K": [7.8, 8.0, 12, 45], "600 K": [9.7, 9.9, 13, 44], "900 K": [12, 13, 15, 42]}, "b": {"300 K": [4.5, 4.3, 4.7, 45], "600 K": [7.4, 7.2, 6.9, 45], "900 K": [12, 12, 11, 44]}, "c": {"300 K": [7.0, 6.5, 6.6, 45], "600 K": [10, 9.7, 9.1, 45], "900 K": [14, 14, 13, 44]}}, "undoped_seebeck_coefficient_microvolt_per_K": {"300 K": -34, "600 K": -42, "900 K": -44}, "undoped_seebeck_coefficient_with_scattering_by_density_of_states_microvolt_per_K": {"300 K": 52, "600 K": 40, "900 K": 32}, "undoped_seebeck_coefficient_by_axis_microvolt_per_K": {"a": {"300 K": 37, "600 K": 42, "900 K": 35}, "b": {"300 K": -80, "600 K": -100, "900 K": -101}, "c": {"300 K": -81, "600 K": -79, "900 K": -66}}, "undoped_conductivity_over_relaxation_time_1e18_per_ohm_m_s": {"300 K": 6.4, "600 K": 9.0, "900 K": 13}, "undoped_conductivity_over_relaxation_time_by_axis_1e18_per_ohm_m_s": {"a": {"300 K": 7.7, "600 K": 9.7, "900 K": 12}, "b": {"300 K": 4.6, "600 K": 7.4, "900 K": 12}, "c": {"300 K": 7.0, "600 K": 10, "900 K": 14}}, "undoped_carriers_of_each_sign_per_cm3": {"300 K": 4e+19, "600 K": 6.4e+19, "900 K": 1e+20}, "fermi_level_below_the_valence_band_top_eV": {"300 K": [0.12, 0.12, 0.21, 0.6], "600 K": [0.14, 0.15, 0.21, 0.59], "900 K": [0.16, 0.17, 0.22, 0.57]}, "conductivity_mass_in_electron_masses": {"300 K": [0.29, 0.3, 0.37, 0.63], "600 K": [0.35, 0.36, 0.4, 0.63], "900 K": [0.41, 0.41, 0.44, 0.65]}, "seebeck_mass_in_electron_masses": {"300 K": [0.28, 0.28, 0.34, 0.72], "600 K": [0.34, 0.35, 0.4, 0.76], "900 K": [0.43, 0.43, 0.47, 0.78]}, "highest_power_factor_over_relaxation_time_1e10_W_per_m_K2_s": {"300 K": 2.4, "600 K": 9.1, "900 K": 20}, "doping_at_that_power_factor_per_cm3": {"300 K": 3e+20, "600 K": 1e+21, "900 K": 1e+21}, "seebeck_coefficient_at_that_power_factor_microvolt_per_K": {"300 K": 38, "600 K": 45, "900 K": 68}, "overlap_of_these_bands_eV": 0.14}, "structure": {"cell": {"a": 7.869, "b": 4.694, "c": 8.748}, "sites": [["Ca", "4c", 0.019, 0.25, 0.1837], ["Mg", "4c", 0.1435, 0.25, 0.5634], ["Sn", "4c", 0.2663, 0.25, 0.8848]], "relaxed_in": "r²SCAN", "starting_structure": "a measured one from the Crystallography Open Database"}, "ground_state": {"method": "r²SCAN", "program": "dft", "energy_above_hull_meV_per_atom": 0, "magnetic_order": "none"}, "notes_on_the_results": {"notes": ["The bands are r²SCAN's, corrected by a fit to HSE06's own levels at 50 k-points. Near the edges the fit misses a point that is left out of it by about 4 meV, on average.", "The bands have an overlap of 0.14 eV, against an overlap of 0.13 eV in r²SCAN with spin–orbit coupling. A narrow gap or an overlap can change much with the method, and these results with it. HSE06 was made self-consistent on a thin k-mesh, which can widen a narrow gap by about 0.05 eV.", "Within 0.3 eV of their top, the valence bands have maxima at a point near k = (0, 0.04, 0) (2 valleys) and at Γ (one valley, 0.23 eV lower). Here k is in the reciprocal axes of the conventional cell. Valleys with a barrier of under 15 meV between them count as one. Where two bands cross, the interpolation can make the crossing look like a valley.", "The sums count the calculated bands' states within 1.2 eV of the band edges, with BoltzTraP2's limit on the Fermi function's argument (fd._FD_XMAX) set to 60. For the second set, our script finds the mean squared velocity at each energy in bins of 0.005 meV, on up to eight randomly shifted k-meshes.", "BoltzTraP2 interpolated the bands from 2,063 k-points that symmetry leaves distinct, and misses further points near the edges by about 1 meV. The crystal's lattice planes lie up to 8.7 Å apart, so each k-point near a band edge was put on a line of 16 across the zone, at right angles to those planes. As a check, the sums were repeated with lines of half as many, and with a Fourier series that is smoother from one line to the next, and on a coarser mesh of the interpolated bands, each time with other random shifts. That changes the given tables of Seebeck coefficients and conductivities by 3% or less, with a coefficient's size taken as at least 86 μV/K and at most 500.", "If the real crystal has a gap, even HSE06 may leave it too narrow or closed, since the structure was relaxed without one, which can move the bonds that set it.", "The undoped crystal's own electrons and holes change the coefficient by 10 μV/K or more up to 10¹⁹ per cm³ at 300 K, up to 10²⁰ at 600 K and up to 10²⁰ at 900 K, and the second set's often at heavier doping and lower temperature too. Those values, of which some even have their sign reversed, hang on the overlap, and on giving electrons and holes the same relaxation time.", "The undoped values hang on the overlap, and the coefficient above all on the assumption that electrons and holes have the same relaxation time. At 300, 600 and 900 K the two sets disagree even in its sign, so the bands alone don't settle it.", "The highest power factor is sought among the dopings of 10¹⁷ to 10²¹ per cm³ that give the coefficient the carriers' own sign, and leave the Fermi level within 0.5 eV of the overlap. At 600 and 900 K it is still rising at one of those limits. At 300, 600 and 900 K its coefficient is under 100 μV/K in size, so the carriers' own conduction of heat would leave a poor thermoelectric.", "The remaining notes are on the crystal's structure and ground state.", "Learned potentials relaxed some other structures of this formula and put them higher, and DFT didn't calculate them, so one may still be lower.", "The ground state's bands, in r²SCAN, touch or overlap only slightly, and that functional can close a real gap."]}, "run_times": {"this_property": ["r²SCAN+SOC single point with band energies, 25 runs (12 atoms, 168 k-points): from 23 s (bands at 8 k-points) to 4.7 min (bands at 102 k-points) on 16 vCPUs, summing to 42 min.", "Gaussian-process model of a hybrid's correction to the bands, 4 runs: 2 to 3 s each on 4 vCPUs (AMD EPYC), summing to 10 s.", "HSE06+SOC single point with band energies, 4 runs (12 atoms, 18 k-points, light settings): from 7.2 min (bands at 9 k-points) to 9.5 min (bands at 12 k-points) on 32 vCPUs (AMD EPYC), summing to 34 min.", "BoltzTraP2, band interpolation and Boltzmann transport, 4 runs (12 atoms, 11 bands): from 31 s to 86 s (both of those: 2,063 irreducible k-points) on 4 vCPUs (AMD EPYC), summing to 3.7 min.", "BoltzTraP2, band interpolation and search for valleys (12 atoms, 11 bands, 541 irreducible k-points): 11 s on 4 vCPUs (AMD EPYC).", "Together these used 30 vCPU-hours."]}}